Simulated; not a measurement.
{"formula": "Mn4Se3S2", "space_group": "C2/m", "property": "Bader charges", "method": {"name": "r²SCAN, with Bader's analysis of the density", "program": "our DFT code", "known_error": "In our tests on over 100 crystals, our DFT code's and VASP's mean charges of an element differed by 0.01 e in the median, and by about 0.3 e at most, in perchlorates, where our DFT code's match a calculation with all the electrons."}, "notes": ["Sites are numbered by element in the order of the structure's list, and are given only where an element's atoms differ by 0.05 e or more.", "A Bader charge is not an oxidation state: in a salt it's usually smaller, and in an alloy it also counts how the atoms share the space.", "Our own script averages the atoms' charges, and gives any maximum of the density on a bond between two like atoms of a non-metal or metalloid to those atoms.", "Electrons between the atoms, as in an electride, count as an atom's unless the density has a maximum there.", "The remaining notes are on the crystal's structure and ground state.", "Without a U, r²SCAN can turn an insulating sulfide or selenide with moments into a metal, as r²SCAN did GaV₄S₈ in our tests, though most such metals had no gap in HSE06 either.", "r²SCAN can give a metal moments that are too large, or that the real one lacks, and can choose the wrong order.", "r²SCAN's large moments on Mn made several metals' volumes over 5% too large in our tests."], "values": {"mean_charges_e": {"Mn": 1.24, "Se": -0.96, "S": -1.04}, "charges_of_unlike_sites_e": {"Se1": -1.0, "Se2": -0.95}, "mean_basin_volumes_Å3": {"Mn": 11.3, "Se": 27.0, "S": 25.9}}, "structure": {"cell": {"a": 12.383, "b": 3.712, "c": 9.163, "beta": 122.37}, "sites": [["Mn", "4i", 0.2061, 0, 0.324], ["Mn", "4i", 0.4021, 0, 0.1107], ["Se", "2a", 0, 0, 0], ["Se", "4i", 0.1994, 0, 0.7986], ["S", "4i", 0.3923, 0, 0.6144]], "relaxed_in": "r²SCAN", "starting_structure": "a calculated one from the Alexandria database"}, "ground_state": {"method": "r²SCAN", "program": "our DFT code", "energy_above_hull_meV_per_atom": 54, "magnetic_order": "antiferromagnetic"}, "run_times": {"this_property": ["Our DFT code, r²SCAN single point with Bader charges (18 atoms, 270 k-points, spin-polarised): 65 s on 16 vCPUs (AMD EPYC)."]}}